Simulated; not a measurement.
{"formula": "Y2Ti2O7", "space_group": "Fd-3m", "property": "core-level shift in X-ray photoemission", "of": {"line": "O 1s", "reference": "IrO₂, in space group 136"}, "method": {"name": "r²SCAN without spin–orbit coupling, with a core electron taken out of one atom in a supercell of 88 atoms, and the valence electrons relaxed (ΔSCF). Our own script subtracts the reference crystal's result", "program": "VASP 6.6.1, with our DFT code and pydefect 0.10.1 for a charged supercell's images", "known_error": "In our tests on 16 lines of oxides with a gap, 11 shifts were 0.4 to 1.5 eV above the measured ones, by 1.1 on average, and the others, which were Ti's and those of the narrow-gap Bi₂O₂Se, were up to 0.8 below them."}, "notes": ["The hole leaves the supercell charged. The screening part includes a correction of +0.38 eV for its periodic images, with the electrons' permittivity of 5.4 that our DFT code gives in r²SCAN.", "Counted from the valence band's top, as the known error's measurements of such crystals are too, a shift tells as much of that top as of the atom's charge. Counted from the Fermi level, as most spectra are, the line would lie higher by up to that top's real distance from the conduction band. The top is r²SCAN's, whose error differs between kinds of state, so a small shift between two crystals with unlike tops may be the functional's.", "The sites of O are numbered as the structure lists them, and a value without a site is the mean over its atoms.", "A positive shift is a higher binding energy than the reference's. The initial-state part is from the level's depth in the ground state, and the screening part is positive where the hole is screened less well than in the reference. Satellites, vibrations and surfaces are left out.", "The level's depth is from the crystal's own cell, and the screening part from two runs of the supercell with the same settings, with the hole and without. There the hole's atom is a species of its own, and the others may have softer PAW files.", "The reference was calculated at its measured structure.", "The remaining notes are on the crystal's structure and ground state.", "A real form can lie above another if it is made at high pressure or temperature. DFT can also misrank two forms, as r²SCAN puts rutile above anatase, and hcp Co above bcc.", "In a wide-gap oxide of Ti, V, Nb, Ta, Mo or W, the gap in r²SCAN is typically 0 to 15% below the measured edge of absorption, by our tests."], "structure": {"origin_choice": 2, "cell": {"a": 10.095}, "sites": [["Y", "16c", 0, 0, 0], ["Ti", "16d", 0.5, 0.5, 0.5], ["O", "8a", 0.125, 0.125, 0.125], ["O", "48f", 0.4204, 0.125, 0.125]], "relaxed_in": "r²SCAN", "starting_structure": "a measured one from the Crystallography Open Database"}, "values": {"binding_energy_from_the_valence_band_top_eV": 527.71, "binding_energy_shift_eV": -2.29, "initial_state_part_eV": -3.57, "screening_part_eV": 1.28, "binding_energy_from_the_valence_band_top_by_site_eV": {"O1": 528.35, "O2": 527.6}, "binding_energy_shift_by_site_eV": {"O1": -1.65, "O2": -2.4}, "initial_state_part_by_site_eV": {"O1": -3.36, "O2": -3.6}, "screening_part_by_site_eV": {"O1": 1.71, "O2": 1.21}, "counted_from": "the valence band's top", "reference_counted_from": "the Fermi level"}, "ground_state": {"method": "r²SCAN", "program": "our DFT code", "energy_above_hull_meV_per_atom": 9, "magnetic_order": "none"}, "notes_on_the_results": {"notes": ["The remaining notes are on the crystal's structure and ground state.", "The crystal lies 9 meV per atom above another structure of this formula, one built by analogy with a form of Nd₂Ti₂O₇, in space group P2_1."]}, "run_times": {"this_property": ["Our DFT code, r²SCAN DFPT permittivity and Born charges with their ground state (22 atoms, 4×4×4 k-mesh, 4×4×4 k-mesh for the density and further k-points of its own for the field's response): 13 s on 16 vCPUs (Intel Xeon).", "pydefect, image-charge correction: 2 s on 4 vCPUs (AMD EPYC).", "Its runs, timed or not, include those on its reference."]}}